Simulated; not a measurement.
{"material": "La(111) on Al-ended Ti₃AlC₂(0001) (312 MAX structure)", "family": "metal films on conducting carbides and nitrides", "design": {"metal": "La(111)", "substrate": "Ti3AlC2(0001):Al"}, "interface": "La(111) on Al-ended Ti₃AlC₂(0001) (312 MAX structure)", "metal_structure": "fcc", "model": "A clean film on a clean face, at 0 K. It is strained to a common cell with at least six of its atoms to a layer, and never to a smaller one or a multiple of that, even where the two lattices match, so it usually meets the face at many different sites. The work of adhesion is the work to part them, or twice the metal's surface energy if that is less. The contact angle follows from it by the Young–Dupré equation.", "method": "r²SCAN+rVV10 with PAW at 450 eV, in the DFT code. The learned potential PET-MAD searched for the face's reconstruction and the film's placing, and DFT relaxed the lowest that it found, with the ceramic's lower half held and the film's outer layers rigid. There is no dipole correction. Each material's crystal and surface energy, and an insulator's band edges, were calculated once beforehand, and aren't among this design's timed runs.", "check_against_measurements": {"summary": "The work of adhesion was compared with published wetting, mostly read at second hand (Samsonov 1980, Xiao 1996, Nicholas 1998, Frage 2002, and others). Nearly all is of liquid drops, whose works were divided by 0.78, the median ratio of the liquids' measured tensions to the calculated surface energies. Only six pairs on these crystals were scored, too few for a verdict. Changes between Ag, Cu, Co and Ni on TiN were 0.89 J/m² off, against 1.68 for predicting none. The one change of substrate was 2.7 J/m² off, against a single doubtful angle for Co on ZrN, so the least change is supported only for a change of metal. On TiN and TiC, Ag, Cu, Co and Sn came out 0.5 to 1.2 J/m² too high. Pairs that reacted in the laboratory or were disputed were left out, though some are allowed here, such as Co on TiC. The angle was not scored, and the height is unchecked. Those six are all on the rock salt structure. Two that were found later, Cu on Mo₂C and Ag on Ti₂SnC, were missed by 0.1 and 0.2 J/m². The second was calculated to wet fully, so its value is just twice silver's surface energy. The other structures are unchecked, as are films of Sb, Bi and compounds.", "properties": {"work of adhesion": {"bar": "missed, with an error in a change of 1.30 J/m² where at most 0.45 was allowed, on 4 independent changes where 8 were needed", "least_change_taken_as_resolved": "1.5 J/m²"}}}, "warnings": ["This face's ending names its highest atoms, or an ionic crystal's highest cation, which needn't make up its whole outer plane."], "work_of_adhesion_J_per_m2": 1.7, "work_to_part_J_per_m2": 2.42, "work_to_part_before_sides_relax_J_per_m2": 2.8, "work_to_part_by_PET_MAD_J_per_m2": 2.15, "contact_angle_degrees": 0, "metal_surface_energy_J_per_m2": 0.85, "ceramic_surface_energy_mean_of_both_faces_J_per_m2": 2.29, "first_layer_above_highest_ceramic_atom_angstrom": 2.5, "first_layer_to_nearest_ceramic_atom": {"La–Ti": {"least_angstrom": 4.59, "mean_angstrom": 4.97}, "La–C": {"least_angstrom": 5.76, "mean_angstrom": 6.05}, "La–Al": {"least_angstrom": 3.13, "mean_angstrom": 3.18}}, "in_the_top_angstrom_of_a_cell_of_the_bare_face": "1 Al", "area_angstrom2": 105.7, "film_principal_strains": [-0.0044, -0.0044], "angle_as_laid_between_film_shortest_in_plane_bond_and_face_shortest_repeat_degrees": 13.9, "k_mesh": [3, 3, 1], "crystals": ["Ti₃AlC₂ is indexed in P63/mmc, with a = 3.064 Å, c = 18.600 Å, as DFT relaxed it. It started from the Materials Project's entry mp-3747, which PET-MAD relaxed first."], "structure_relaxed_by_PET_MAD": {"cell_angstrom": [[3.064, -10.614, 0.0], [10.724, -2.653, 0.0], [0.0, 0.0, 39.042]], "elements": ["Ti", "Ti", "Ti", "Ti", "Ti", "Ti", "Ti", "Ti", "Ti", "Ti", "Ti", "Ti", "Ti", "C", "C", "C", "C", "C", "C", "C", "C", "C", "C", "C", "C", "C", "Ti", "Ti", "Ti", "Ti", "Ti", "Ti", "Ti", "Ti", "Ti", "Ti", "Ti", "Ti", "Ti", "C", "C", "C", "C", "C", "C", "C", "C", "C", "C", "C", "C", "C", "Ti", "Ti", "Ti", "Ti", "Ti", "Ti", "Ti", "Ti", "Ti", "Ti", "Ti", "Ti", "Ti", "Al", "Al", "Al", "Al", "Al", "Al", "Al", "Al", "Al", "Al", "Al", "Al", "Al", "Ti", "Ti", "Ti", "Ti", "Ti", "Ti", "Ti", "Ti", "Ti", "Ti", "Ti", "Ti", "Ti", "C", "C", "C", "C", "C", "C", "C", "C", "C", "C", "C", "C", "C", "Ti", "Ti", "Ti", "Ti", "Ti", "Ti", "Ti", "Ti", "Ti", "Ti", "Ti", "Ti", "Ti", "C", "C", "C", "C", "C", "C", "C", "C", "C", "C", "C", "C", "C", "Ti", "Ti", "Ti", "Ti", "Ti", "Ti", "Ti", "Ti", "Ti", "Ti", "Ti", "Ti", "Ti", "Al", "Al", "Al", "Al", "Al", "Al", "Al", "Al", "Al", "Al", "Al", "Al", "Al", "La", "La", "La", "La", "La", "La", "La", "La", "La", "La", "La", "La", "La", "La", "La", "La", "La", "La", "La", "La", "La", "La", "La", "La", "La", "La", "La", "La", "La", "La", "La", "La", "La", "La", "La", "La"], "positions_angstrom": [[9.192, -8.845, 5.5], [6.128, -8.845, 5.5], [3.064, -8.845, 5.5], [7.66, -6.191, 5.5], [4.596, -6.191, 5.5], [12.256, -8.845, 5.5], [6.128, -3.538, 5.5], [3.064, -3.538, 5.5], [10.724, -6.191, 5.5], [7.66, -11.498, 5.5], [1.532, -0.884, 5.5], [9.192, -3.538, 5.5], [10.724, -11.498, 5.5], [10.724, -9.729, 6.523], [7.66, -9.729, 6.523], [4.596, -9.729, 6.523], [9.192, -7.076, 6.523], [6.128, -7.076, 6.523], [3.064, -7.076, 6.523], [7.66, -4.422, 6.523], [4.596, -4.422, 6.523], [1.532, -4.422, 6.523], [6.128, -1.769, 6.523], [3.064, -1.769, 6.523], [10.724, -4.422, 6.523], [12.256, -12.383, 6.523], [12.256, -10.614, 7.852], [9.192, -10.614, 7.852], [6.128, -10.614, 7.852], [10.724, -7.961, 7.852], [7.66, -7.961, 7.852], [4.596, -7.961, 7.852], [9.192, -5.307, 7.852], [6.128, -5.307, 7.852], [3.064, -5.307, 7.852], [7.66, -2.654, 7.852], [4.596, -2.654, 7.852], [1.532, -2.654, 7.852], [0.0, -0.0, 7.852], [9.192, -8.845, 9.13], [6.128, -8.845, 9.13], [3.064, -8.845, 9.13], [7.66, -6.192, 9.13], [4.596, -6.192, 9.13], [12.256, -8.845, 9.13], [6.128, -3.538, 9.13], [3.064, -3.538, 9.13], [10.724, -6.192, 9.13], [7.66, -11.499, 9.13], [1.532, -0.885, 9.13], [9.192, -3.538, 9.13], [10.724, -11.499, 9.13], [10.723, -9.73, 10.205], [7.66, -9.73, 10.205], [4.596, -9.73, 10.205], [9.191, -7.076, 10.205], [6.128, -7.076, 10.205], [3.064, -7.076, 10.205], [7.66, -4.423, 10.205], [4.596, -4.423, 10.205], [1.532, -4.423, 10.205], [6.128, -1.769, 10.205], [3.064, -1.769, 10.205], [10.723, -4.423, 10.205], [12.255, -12.383, 10.205], [12.256, -10.614, 12.492], [9.192, -10.614, 12.492], [6.128, -10.614, 12.492], [10.724, -7.96, 12.492], [7.66, -7.96, 12.492], [4.596, -7.96, 12.492], [9.192, -5.307, 12.492], [6.128, -5.307, 12.492], [3.064, -5.307, 12.492], [7.66, -2.653, 12.492], [4.596, -2.653, 12.492], [1.532, -2.653, 12.492], [0.0, 0.0, 12.492], [10.723, -9.731, 14.783], [7.657, -9.728, 14.781], [4.595, -9.728, 14.793], [9.192, -7.072, 14.783], [6.13, -7.078, 14.785], [3.066, -7.079, 14.784], [7.662, -4.423, 14.784], [4.596, -4.424, 14.781], [1.534, -4.423, 14.782], [6.13, -1.769, 14.781], [3.061, -1.768, 14.782], [10.724, -4.418, 14.784], [12.258, -12.38, 14.786], [9.188, -8.844, 15.854], [6.127, -8.845, 15.866], [3.066, -8.845, 15.868], [7.663, -6.192, 15.858], [4.598, -6.196, 15.856], [12.256, -8.85, 15.854], [6.13, -3.54, 15.85], [3.062, -3.54, 15.853], [10.726, -6.187, 15.855], [7.656, -11.499, 15.852], [1.53, -0.882, 15.865], [9.194, -3.534, 15.859], [10.724, -11.498, 15.857], [12.264, -10.615, 17.16], [9.171, -10.613, 17.155], [6.132, -10.617, 17.171], [10.723, -7.954, 17.149], [7.654, -7.962, 17.153], [4.598, -7.948, 17.183], [9.2, -5.282, 17.171], [6.125, -5.311, 17.163], [3.072, -5.323, 17.161], [7.666, -2.656, 17.166], [4.596, -2.65, 17.151], [1.526, -2.641, 17.151], [10.71, -2.65, 17.186], [10.708, -9.718, 18.432], [7.657, -9.751, 18.465], [4.596, -9.722, 18.462], [9.208, -7.057, 18.437], [6.129, -7.064, 18.475], [3.077, -7.065, 18.478], [7.672, -4.407, 18.443], [4.6, -4.445, 18.416], [1.533, -4.441, 18.441], [6.108, -1.774, 18.423], [3.071, -1.768, 18.449], [10.707, -4.403, 18.482], [12.25, -12.382, 18.472], [9.173, -8.807, 19.508], [6.143, -8.845, 19.543], [3.067, -8.827, 19.561], [7.692, -6.177, 19.485], [4.609, -6.177, 19.624], [12.224, -8.872, 19.522], [6.115, -3.555, 19.498], [3.067, -3.558, 19.455], [10.766, -6.185, 19.522], [7.663, -11.53, 19.602], [1.532, -0.88, 19.538], [9.155, -3.505, 19.649], [10.68, -11.475, 19.469], [12.131, -11.176, 21.8], [8.802, -10.198, 21.883], [6.058, -10.577, 21.844], [10.658, -7.932, 21.82], [7.458, -7.709, 21.801], [4.706, -8.157, 21.877], [9.918, -5.143, 21.984], [7.177, -4.844, 21.857], [2.804, -6.202, 22.002], [6.758, -2.082, 21.753], [4.433, -4.023, 21.782], [1.998, -2.516, 21.768], [10.894, -2.584, 21.864], [19.055, -19.196, 24.216], [15.633, -17.566, 24.408], [22.559, -19.907, 24.555], [18.4, -15.113, 24.065], [14.936, -14.436, 24.62], [22.322, -16.346, 24.187], [20.635, -22.459, 24.616], [16.856, -21.523, 24.638], [24.5, -23.294, 24.423], [20.432, -20.256, 27.651], [16.813, -19.333, 27.675], [24.225, -21.29, 27.532], [19.89, -17.009, 27.245], [16.49, -15.854, 27.497], [23.486, -17.868, 27.514], [21.828, -23.81, 27.427], [18.11, -22.971, 27.807], [25.189, -25.05, 27.555], [22.845, -22.252, 30.522], [19.27, -21.368, 30.522], [15.696, -20.483, 30.522], [21.823, -18.714, 30.522], [18.249, -17.83, 30.522], [14.674, -16.945, 30.522], [20.802, -15.176, 30.522], [17.228, -14.292, 30.522], [13.653, -13.407, 30.522], [19.781, -19.304, 33.542], [16.206, -18.419, 33.542], [23.355, -20.188, 33.542], [18.759, -15.766, 33.542], [15.185, -14.881, 33.542], [22.334, -16.65, 33.542], [20.802, -22.842, 33.542], [17.228, -21.957, 33.542], [24.377, -23.726, 33.542]]}, "structure_relaxed_by_DFT": {"cell_angstrom": [[3.064, -10.614, 0.0], [10.724, -2.653, 0.0], [0.0, 0.0, 39.042]], "elements": ["Ti", "Ti", "Ti", "Ti", "Ti", "Ti", "Ti", "Ti", "Ti", "Ti", "Ti", "Ti", "Ti", "C", "C", "C", "C", "C", "C", "C", "C", "C", "C", "C", "C", "C", "Ti", "Ti", "Ti", "Ti", "Ti", "Ti", "Ti", "Ti", "Ti", "Ti", "Ti", "Ti", "Ti", "C", "C", "C", "C", "C", "C", "C", "C", "C", "C", "C", "C", "C", "Ti", "Ti", "Ti", "Ti", "Ti", "Ti", "Ti", "Ti", "Ti", "Ti", "Ti", "Ti", "Ti", "Al", "Al", "Al", "Al", "Al", "Al", "Al", "Al", "Al", "Al", "Al", "Al", "Al", "Ti", "Ti", "Ti", "Ti", "Ti", "Ti", "Ti", "Ti", "Ti", "Ti", "Ti", "Ti", "Ti", "C", "C", "C", "C", "C", "C", "C", "C", "C", "C", "C", "C", "C", "Ti", "Ti", "Ti", "Ti", "Ti", "Ti", "Ti", "Ti", "Ti", "Ti", "Ti", "Ti", "Ti", "C", "C", "C", "C", "C", "C", "C", "C", "C", "C", "C", "C", "C", "Ti", "Ti", "Ti", "Ti", "Ti", "Ti", "Ti", "Ti", "Ti", "Ti", "Ti", "Ti", "Ti", "Al", "Al", "Al", "Al", "Al", "Al", "Al", "Al", "Al", "Al", "Al", "Al", "Al", "La", "La", "La", "La", "La", "La", "La", "La", "La", "La", "La", "La", "La", "La", "La", "La", "La", "La", "La", "La", "La", "La", "La", "La", "La", "La", "La", "La", "La", "La", "La", "La", "La", "La", "La", "La"], "positions_angstrom": [[9.192, -8.845, 5.5], [6.128, -8.845, 5.5], [3.064, -8.845, 5.5], [7.66, -6.191, 5.5], [4.596, -6.191, 5.5], [12.256, -8.845, 5.5], [6.128, -3.538, 5.5], [3.064, -3.538, 5.5], [10.724, -6.191, 5.5], [7.66, -11.498, 5.5], [1.532, -0.884, 5.5], [9.192, -3.538, 5.5], [10.724, -11.498, 5.5], [10.724, -9.729, 6.523], [7.66, -9.729, 6.523], [4.596, -9.729, 6.523], [9.192, -7.076, 6.523], [6.128, -7.076, 6.523], [3.064, -7.076, 6.523], [7.66, -4.422, 6.523], [4.596, -4.422, 6.523], [1.532, -4.422, 6.523], [6.128, -1.769, 6.523], [3.064, -1.769, 6.523], [10.724, -4.422, 6.523], [12.256, -12.383, 6.523], [12.256, -10.614, 7.852], [9.192, -10.614, 7.852], [6.128, -10.614, 7.852], [10.724, -7.961, 7.852], [7.66, -7.961, 7.852], [4.596, -7.961, 7.852], [9.192, -5.307, 7.852], [6.128, -5.307, 7.852], [3.064, -5.307, 7.852], [7.66, -2.654, 7.852], [4.596, -2.654, 7.852], [1.532, -2.654, 7.852], [0.0, -0.0, 7.852], [9.192, -8.845, 9.13], [6.128, -8.845, 9.13], [3.064, -8.845, 9.13], [7.66, -6.192, 9.13], [4.596, -6.192, 9.13], [12.256, -8.845, 9.13], [6.128, -3.538, 9.13], [3.064, -3.538, 9.13], [10.724, -6.192, 9.13], [7.66, -11.499, 9.13], [1.532, -0.885, 9.13], [9.192, -3.538, 9.13], [10.724, -11.499, 9.13], [10.723, -9.73, 10.205], [7.66, -9.73, 10.205], [4.596, -9.73, 10.205], [9.191, -7.076, 10.205], [6.128, -7.076, 10.205], [3.064, -7.076, 10.205], [7.66, -4.423, 10.205], [4.596, -4.423, 10.205], [1.532, -4.423, 10.205], [6.128, -1.769, 10.205], [3.064, -1.769, 10.205], [10.723, -4.423, 10.205], [12.255, -12.383, 10.205], [12.256, -10.614, 12.492], [9.192, -10.614, 12.492], [6.128, -10.614, 12.492], [10.724, -7.96, 12.492], [7.66, -7.96, 12.492], [4.596, -7.96, 12.492], [9.192, -5.307, 12.492], [6.128, -5.307, 12.492], [3.064, -5.307, 12.492], [7.66, -2.653, 12.492], [4.596, -2.653, 12.492], [1.532, -2.653, 12.492], [0.0, 0.0, 12.492], [10.731, -9.735, 14.77], [7.662, -9.735, 14.771], [4.6, -9.734, 14.785], [9.2, -7.077, 14.77], [6.134, -7.084, 14.776], [3.074, -7.085, 14.776], [7.669, -4.426, 14.774], [4.602, -4.43, 14.772], [1.54, -4.429, 14.771], [6.135, -1.774, 14.771], [3.067, -1.772, 14.774], [10.73, -4.421, 14.776], [12.266, -12.385, 14.779], [9.197, -8.85, 15.841], [6.133, -8.852, 15.856], [3.074, -8.85, 15.862], [7.67, -6.196, 15.844], [4.607, -6.203, 15.85], [12.266, -8.854, 15.845], [6.136, -3.544, 15.842], [3.068, -3.546, 15.842], [10.733, -6.192, 15.846], [7.661, -11.505, 15.844], [1.536, -0.887, 15.858], [9.202, -3.536, 15.854], [10.733, -11.502, 15.845], [12.27, -10.62, 17.142], [9.187, -10.617, 17.128], [6.133, -10.623, 17.151], [10.734, -7.965, 17.125], [7.668, -7.968, 17.129], [4.609, -7.968, 17.161], [9.21, -5.297, 17.141], [6.141, -5.319, 17.137], [3.078, -5.331, 17.139], [7.671, -2.654, 17.141], [4.6, -2.664, 17.129], [1.536, -2.656, 17.134], [10.726, -2.654, 17.168], [10.722, -9.722, 18.412], [7.671, -9.756, 18.421], [4.608, -9.734, 18.454], [9.217, -7.071, 18.406], [6.153, -7.086, 18.447], [3.085, -7.075, 18.445], [7.677, -4.414, 18.418], [4.609, -4.451, 18.4], [1.544, -4.447, 18.423], [6.121, -1.776, 18.404], [3.067, -1.785, 18.432], [10.714, -4.419, 18.447], [12.259, -12.378, 18.454], [9.192, -8.822, 19.474], [6.178, -8.871, 19.521], [3.078, -8.823, 19.546], [7.71, -6.189, 19.465], [4.631, -6.199, 19.552], [12.238, -8.873, 19.508], [6.126, -3.552, 19.468], [3.072, -3.573, 19.452], [10.763, -6.209, 19.496], [7.666, -11.53, 19.527], [1.526, -0.907, 19.521], [9.171, -3.521, 19.578], [10.693, -11.473, 19.462], [12.122, -11.199, 21.787], [8.696, -10.208, 21.79], [6.001, -10.687, 21.813], [10.636, -7.99, 21.808], [7.539, -7.682, 21.773], [4.833, -8.233, 21.861], [9.908, -5.118, 21.874], [7.22, -4.811, 21.783], [2.943, -6.364, 21.866], [6.775, -2.065, 21.741], [4.46, -4.152, 21.727], [1.944, -2.612, 21.755], [10.882, -2.573, 21.855], [19.274, -19.246, 24.176], [15.818, -17.875, 24.317], [22.829, -19.9, 24.505], [18.329, -15.261, 23.991], [14.912, -14.542, 24.601], [22.247, -16.366, 24.242], [20.623, -22.503, 24.566], [16.89, -21.621, 24.591], [24.258, -23.522, 24.392], [20.888, -20.513, 27.525], [17.339, -19.629, 27.575], [24.512, -21.435, 27.438], [19.936, -17.028, 27.442], [16.35, -16.043, 27.555], [23.494, -17.925, 27.563], [21.982, -24.155, 27.455], [18.396, -23.178, 27.574], [25.517, -25.029, 27.54], [22.535, -21.982, 30.565], [18.96, -21.098, 30.565], [15.386, -20.213, 30.565], [21.514, -18.444, 30.565], [17.939, -17.56, 30.565], [14.365, -16.675, 30.565], [20.492, -14.906, 30.565], [16.918, -14.022, 30.565], [13.343, -13.137, 30.565], [19.471, -19.034, 33.585], [15.897, -18.149, 33.585], [23.046, -19.918, 33.585], [18.45, -15.496, 33.585], [14.875, -14.611, 33.585], [22.024, -16.38, 33.585], [20.492, -22.572, 33.585], [16.918, -21.687, 33.585], [24.067, -23.456, 33.585]]}, "work_of_adhesion_is_capped": "The calculated work to part is larger than the metal's own work of cohesion, so the work of adhesion is the latter. The work to part is the interface's, and a margin of under about 0.1 J/m² doesn't settle which would break first.", "run_times": ["search of a film's placings with PET-MAD (192 atoms): 150 s on 16 vCPUs (AMD EPYC).", "r²SCAN+rVV10 relaxation of a slab (192 atoms): 1,143 s on 60 vCPUs (AMD EPYC).", "r²SCAN+rVV10 relaxation of a slab, 4 runs (36 to 156 atoms): 81 to 3,806 s each on 16 vCPUs (AMD EPYC, Intel Xeon)."]}